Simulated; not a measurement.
{"series": "MoOF4* → MoF4* + O* on Mo(110)", "what_changes": "the layer that covers the face", "about": "These values are gathered from the members' own records, and the series may have further members that aren't given here. A pair of members is compared in the methods that have both. The methods disagree on it if two put it in opposite orders, each by more than any stated margin, and it's otherwise too close to tell if one is within that margin. Signs are counted likewise. A percentage is null where the mean size is within the margin. Agreement between methods doesn't show that they're right.", "quantities": [{"quantity": "the top above the free molecule, in eV", "methods_and_checks": ["Plane-wave PAW DFT. rev-vdW-DF2 made the structures and vibrations, from starts that learned potentials proposed, and r²SCAN+rVV10, optB88-vdW and RPBE are single points on those structures. optB88-vdW is close kin to rev-vdW-DF2, so their agreement shows little. RPBE has no dispersion, so it binds large fragments too weakly, to the slab and to each other. A star marks what is adsorbed. Energies are electronic, with no zero-point energy unless they say so. PET-MAD ran with D3 dispersion. A covered cell keeps its whole layer, and no barrier to getting through that is counted. Against 15 barriers of small molecules on Ru, Rh, Ir and NiAl, derived from measurements (three are those of functionals that match molecular beams, one of them RPBE), the mean absolute error was 0.41 eV (46% of the mean size) in rev-vdW-DF2, 0.50 (55%) in r²SCAN+rVV10, 0.35 (39%) in optB88-vdW and 0.16 (18%) in RPBE. On average rev-vdW-DF2 put the 7 from the gas 0.56 eV (77%) too low, the 5 splittings on the surface 0.29 eV (31%) too low and the 3 recombinations 0.28 eV (22%) too high. In rev-vdW-DF2, 29 differences between them of over 0.2 eV (0.87 on average) were 58% off, and 86% had the right sign. So rev-vdW-DF2 missed our pass mark (0.2 eV and 25%, with differences under 50% off and 85% right in sign). RPBE met it. Trends between faces are barely tested. No measured case had a halogen, a precursor or a large ligand, or was on Mo or a silicide. That check is of clean faces. Among spectators only two values were checked, water's binding among O on Ru and CO's barrier to burning among O on Rh (with 0.44 of a layer, against the measured 0.5), and the mean absolute error was 0.18 eV (20% of the mean size) in rev-vdW-DF2, 0.33 (37%) in r²SCAN+rVV10, 0.18 (21%) in optB88-vdW and 0.27 (30%) in RPBE. These are too few for a pass."], "members": [{"member": "none", "rev-vdW-DF2": -3.48, "r²SCAN+rVV10": -4.07, "optB88-vdW": -3.59, "RPBE": -1.91}, {"member": "C2H5*, 4 in the cell, or 3.6 a nm²", "note": "Its own record lists doubts.", "rev-vdW-DF2": -3.35, "r²SCAN+rVV10": -4.14, "optB88-vdW": -3.52, "RPBE": -1.28}, {"member": "CH3*, 8 in the cell, or 7.1 a nm²", "note": "Its own record lists doubts. ", "rev-vdW-DF2": -1.48, "r²SCAN+rVV10": -2.1, "optB88-vdW": -1.56, "RPBE": 0.97}, {"member": "O*, 9 in the cell, or 8.0 a nm²", "note": "Its own record lists doubts. ", "rev-vdW-DF2": -2.26, "r²SCAN+rVV10": -2.82, "optB88-vdW": -2.25, "RPBE": -0.44}, {"member": "CO*, 12 in the cell, or 10.7 a nm²", "note": "Its own record lists doubts.", "rev-vdW-DF2": -0.28, "r²SCAN+rVV10": -0.8, "optB88-vdW": -0.38, "RPBE": 1.85}, {"member": "F*, 12 in the cell, or 10.7 a nm²", "note": "On the lowest proposed path DFT found no saddle, and its start relaxed straight to the products. Its own record lists doubts. ", "rev-vdW-DF2": -1.98, "r²SCAN+rVV10": -2.72, "optB88-vdW": -1.98, "RPBE": -0.02}, {"member": "H*, 12 in the cell, or 10.7 a nm²", "note": "The Mo–O distance is already 2.72 Å in the minimum before this saddle, which is past what counts as a bond. Its own record lists doubts.", "rev-vdW-DF2": -2.69, "r²SCAN+rVV10": -3.28, "optB88-vdW": -2.77, "RPBE": -1.02}, {"member": "NH*, 12 in the cell, or 10.7 a nm²", "note": "On the lowest proposed path DFT found no saddle, and its products relaxed straight back to the reactants. The path may rise further, so the barrier is a lower bound for it. Its own record lists doubts. ", "rev-vdW-DF2": -1.54, "r²SCAN+rVV10": -2.07, "optB88-vdW": -1.65, "RPBE": 0.24}, {"member": "O*, 12 in the cell, or 10.7 a nm²", "note": "Its own record lists doubts. ", "r²SCAN+rVV10": -1.26, "optB88-vdW": -0.84, "RPBE": 1.19}, {"member": "Al*, 16 in the cell, or 14.3 a nm²", "note": "On the lowest proposed path DFT found no saddle, and its start relaxed straight to the products. Its own record lists doubts.", "rev-vdW-DF2": -2.9, "r²SCAN+rVV10": -3.74, "optB88-vdW": -3.19, "RPBE": -1.28}, {"member": "Zn*, 16 in the cell, or 14.3 a nm²", "note": "Its own record lists doubts.", "rev-vdW-DF2": 0.49, "r²SCAN+rVV10": -0.21, "optB88-vdW": 0.25, "RPBE": 1.57}, {"member": "B*, 26 in the cell, or 23.2 a nm²", "note": "Its own record lists doubts.", "rev-vdW-DF2": -0.24, "r²SCAN+rVV10": -0.32, "optB88-vdW": -0.4, "RPBE": 0.85}]}]}